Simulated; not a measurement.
{"property": "binding energies and charge levels of a defect pair", "host": "wurtzite GaN", "formula": "GaN", "space_group": "P6_3mc", "defect": "Sc on a site of Ga next to a vacancy of Ga", "symbol": "Sc_Ga–v_Ga", "method": "The defects' values and the gaps are calculated by DFT, and not measured. The main ones are the hybrid HSE06's, with r²SCAN's beside them where those were obtained. The program is the DFT code (and for some runs version 0.2.0), a plane-wave PAW code, at 420 eV, with one mean-value k-point in each supercell. In every functional the cell is held at r²SCAN's lattice, and the host's sites and the distances between them are r²SCAN's. At each charge r²SCAN relaxed many starts in the small cell (sites, bonds made or broken, spins and random moves), and the best of those in the main cell. HSE06 then relaxed the best few at the charges that might be stable, with further starts where a carrier might settle on one atom. Charged cells have Kumagai and Oba's correction (Phys. Rev. B 89, 195205), by our own code, with the static permittivity. Band edges are the perfect crystal's in the same functional, a hybrid's from a coarse mesh plus r²SCAN's change to a fine one, and they aren't shifted to the measured gap. As a check of the size, r²SCAN's lowest structures were relaxed again in the large cell. There is no spin–orbit coupling, dispersion term or vibrational energy. Each run's spin is collinear and fixed. Open shells with no net spin were tried only on dangling bonds in a covalent crystal, or where some moments had turned over by themselves. Holes on separate anions were mostly tried only with parallel spins, so their net spin is undecided.", "known_error": "Against 60 measured levels of pairs, most of them in Si and none a deep one in an oxide, this method's HSE06 missed by 0.09 eV on average and by at most 0.42, so close levels or spins may be in the wrong order, and 14 of the 60 came out metastable or at or beyond a band's edge. Against 18 measured binding energies HSE06 missed by 0.21 eV on average and by at most 0.74, nearly always binding too strongly. Other functionals' values weren't checked against measurements. Levels in wide-gap oxides and nitrides are probably less sure, since they move with the share of exact exchange. The large cell moved about 95% of r²SCAN's levels and bindings by 0.09 eV or less, though it tends to move a layered host's further. Searching 61 defects again, with three times the random moves, found a lower state in HSE06 for 5 of them, by 0.2 to 0.5 eV, and at 7 of 183 stable charges.", "definitions": "The two parts are nearest neighbours of their kinds of site, and an interstitial lies beside its partner or on an atom beside it. A binding energy is the separate parts' energy less the pair's, so it's positive where they attract. At a fixed charge the parts share it in the cheapest way that their counted states allow, which may leave a hole (h⁺) or an electron (e⁻) to the crystal. At a given Fermi level each has its own stable charge, and electrons come and go at that level. A neutral defect is the lowest of its neutral state and its charged ones with their carriers given to the crystal, at the band's edge or self-trapped. Each charge has the lowest sites, shape and spin that were found for it, so a level may join states on unlike sites. Levels are thermodynamic. Stable charges, structures and unlabelled values are HSE06's. A level at or just beyond an edge is of a localised state, and may lie inside the real gap, above all where HSE06's is too narrow. Another functional's values are for the same charges, from its own valence band, and may lie outside its own gap. They're left out where no such state was obtained in it, or its lowest isn't counted. A state isn't counted if a carrier has over 30% of its weight spread on the far half of the atoms, so shallow, hydrogen-like levels are missing, and such a donor or acceptor shows as charged across the gap. Nor is one in which the host breaks down at an extreme charge, by joining its anions with more holes than the parts bring or by further atoms leaving their sites, though most that have a milder charge's shape do count, as do most pairs with v_O at +2. Such states weren't searched in full. A state's energy is its cell's less the perfect cell's, with its electrons exchanged at the valence band's top and no reservoir for its atoms. Its nearest atoms are in Å from its middle. An atom's moment is the spin in its share of the cell, which can be a neighbour's dangling bond's. A small v is a vacancy.", "notes_with_values_in_HSE06_unless_they_name_another_method": ["Some of these results are doubtful; see the notes after them."], "band_gap_eV": {"HSE06": 3.2, "r2SCAN": 2.35}, "binding_energies": {"at_fixed_charge": [{"reaction": "Sc_Ga(0) + v_Ga(+1) → Sc_Ga–v_Ga(+1)", "binding_eV": {"HSE06": -0.08, "r2SCAN": -0.08, "r2SCAN_in_the_large_cell": -0.08}}, {"reaction": "Sc_Ga(0) + v_Ga(0) → Sc_Ga–v_Ga(0)", "binding_eV": {"HSE06": 0.08, "r2SCAN": 0.03, "r2SCAN_in_the_large_cell": 0.03}}, {"reaction": "Sc_Ga(0) + v_Ga(-1) → Sc_Ga–v_Ga(-1)", "binding_eV": {"HSE06": 0.17, "r2SCAN": 0.16, "r2SCAN_in_the_large_cell": 0.18}}, {"reaction": "Sc_Ga(0) + v_Ga(-2) → Sc_Ga–v_Ga(-2)", "binding_eV": {"HSE06": 0.19, "r2SCAN": 0.2, "r2SCAN_in_the_large_cell": 0.21}}, {"reaction": "Sc_Ga(0) + v_Ga(-3) → Sc_Ga–v_Ga(-3)", "binding_eV": {"HSE06": 0.24, "r2SCAN": 0.24, "r2SCAN_in_the_large_cell": 0.26}}], "by_fermi_level_in_HSE06": [{"fermi_level": "the valence band's top", "reaction": "Sc_Ga(0) + v_Ga(+1) → Sc_Ga–v_Ga(+1)", "binding_eV": {"HSE06": -0.08}}, {"fermi_level": "mid-gap", "reaction": "Sc_Ga(0) + v_Ga(-1) → Sc_Ga–v_Ga(-1)", "binding_eV": {"HSE06": 0.17}}, {"fermi_level": "the conduction band's bottom", "reaction": "Sc_Ga(0) + v_Ga(-3) → Sc_Ga–v_Ga(-3)", "binding_eV": {"HSE06": 0.24}}], "between_neutral_defects_in_HSE06": {"binding_eV": {"HSE06": 0.08}, "with_their_carriers_in_the_crystal": []}, "further_apart_in_r2SCAN": {"charge": -3, "about": "Some pairings beyond nearest neighbours, on the nearest pair's kinds of site, each relaxed once at its spin, with no search. A negative energy means that it's bound more strongly.", "pairings": [{"sites_apart_Å": 4.5, "energy_above_the_nearest_pair_eV": {"r2SCAN": 0.22}}, {"sites_apart_Å": 4.5, "energy_above_the_nearest_pair_eV": {"r2SCAN": 0.25}}]}}, "stable_charges_in_HSE06": [1, 0, -1, -2, -3], "charge_transition_levels": [{"transition": "(+1/0)", "above_valence_band_eV": {"HSE06": 0.57, "r2SCAN": -0.07, "r2SCAN_in_the_large_cell": -0.07}, "below_conduction_band_in_HSE06_eV": 2.63}, {"transition": "(0/-1)", "above_valence_band_eV": {"HSE06": 1.32, "r2SCAN": 0.85, "r2SCAN_in_the_large_cell": 0.85}, "below_conduction_band_in_HSE06_eV": 1.88}, {"transition": "(-1/-2)", "above_valence_band_eV": {"HSE06": 1.81, "r2SCAN": 1.33, "r2SCAN_in_the_large_cell": 1.33}, "below_conduction_band_in_HSE06_eV": 1.38}, {"transition": "(-2/-3)", "above_valence_band_eV": {"HSE06": 2.17, "r2SCAN": 1.69, "r2SCAN_in_the_large_cell": 1.69}, "below_conduction_band_in_HSE06_eV": 1.03}], "parts_alone": {"Sc_Ga": {"stable_charges_in_HSE06": [0], "charge_transition_levels": []}, "v_Ga": {"stable_charges_in_HSE06": [1, 0, -1, -2, -3], "charge_transition_levels": [{"transition": "(+1/0)", "above_valence_band_eV": {"HSE06": 0.72, "r2SCAN": 0.04, "r2SCAN_in_the_large_cell": 0.04}, "below_conduction_band_in_HSE06_eV": 2.48}, {"transition": "(0/-1)", "above_valence_band_eV": {"HSE06": 1.42, "r2SCAN": 0.98, "r2SCAN_in_the_large_cell": 1.0}, "below_conduction_band_in_HSE06_eV": 1.78}, {"transition": "(-1/-2)", "above_valence_band_eV": {"HSE06": 1.83, "r2SCAN": 1.36, "r2SCAN_in_the_large_cell": 1.35}, "below_conduction_band_in_HSE06_eV": 1.37}, {"transition": "(-2/-3)", "above_valence_band_eV": {"HSE06": 2.22, "r2SCAN": 1.74, "r2SCAN_in_the_large_cell": 1.74}, "below_conduction_band_in_HSE06_eV": 0.98}]}}, "states": [{"method": "HSE06", "charge": 3, "stable_for_fermi_levels_eV": null, "net_spin_μB": 0, "structure": "One Sc lies on a 4-fold site of Ga, with 4 N at 2.05 to 2.08 Å. A 4-fold site of Ga is empty, 3.09 Å from the Sc.", "energy_eV": {"HSE06": 5439.689}, "of_which_Kumagai_Oba_correction_eV": 0.708}, {"method": "HSE06", "charge": 1, "stable_for_fermi_levels_eV": [0.0, 0.57], "net_spin_μB": 0, "structure": "One Sc lies on a 4-fold site of Ga, with 4 N at 2.04 to 2.08 Å. A 4-fold site of Ga is empty, 3.23 Å from the Sc. Its largest moments, in μB, are -0.86 on N, 0.86 on N, 0.86 on N and -0.85 on N. With opposed moments it may be a broken-symmetry stand-in, in which case the true spin state and the gaps to other spins may differ.", "energy_eV": {"HSE06": 5436.214}, "of_which_Kumagai_Oba_correction_eV": 0.045, "nearest_atoms": ["Sc 0.79 0.45 -1.34", "N -0.90 -0.52 -1.94", "N 2.49 -0.51 -1.93", "N 0.80 2.41 -1.93", "N 1.01 0.58 0.73", "N -0.78 -0.45 3.54", "N -0.79 -2.54 0.61", "N -2.60 0.59 0.61"], "next_state_found": {"method": "HSE06", "higher_by_eV": {"HSE06": 0.01}, "net_spin_μB": 2, "structure": "One Sc lies on a 4-fold site of Ga, with 4 N at 2.04 to 2.09 Å. A 4-fold site of Ga is empty, 3.22 Å from the Sc. Its largest moments, in μB, are 0.87 on N, 0.87 on N, 0.86 on N and -0.84 on N. With opposed moments it may be a broken-symmetry stand-in, in which case the true spin state and the gaps to other spins may differ."}}, {"method": "HSE06", "charge": 0, "stable_for_fermi_levels_eV": [0.57, 1.32], "net_spin_μB": 3, "structure": "One Sc lies on a 4-fold site of Ga, with 4 N at 1.99 to 2.10 Å. A 4-fold site of Ga is empty, 3.07 Å from the Sc. Its largest moments, in μB, are 0.82 on N, 0.82 on N, 0.82 on N and 0.24 on N.", "energy_eV": {"HSE06": 5436.784}, "of_which_Kumagai_Oba_correction_eV": 0, "nearest_atoms": ["Sc 0.78 -0.45 1.24", "N -0.88 0.51 0.73", "N 0.81 -2.44 0.68", "N 2.52 0.52 0.68", "N 0.81 -0.47 3.35", "N -0.78 2.52 -1.95", "N -2.58 -0.58 -1.95", "N 1.04 -0.60 -1.92"], "next_state_found": {"method": "HSE06", "higher_by_eV": {"HSE06": 0.04}, "net_spin_μB": 1, "structure": "One Sc lies on a 4-fold site of Ga, with 4 N at 1.97 to 2.10 Å. A 4-fold site of Ga is empty, 3.07 Å from the Sc. Its largest moments, in μB, are -0.86 on N, 0.84 on N and 0.84 on N. With opposed moments it may be a broken-symmetry stand-in, in which case the true spin state and the gaps to other spins may differ."}}, {"method": "HSE06", "charge": -1, "stable_for_fermi_levels_eV": [1.32, 1.81], "net_spin_μB": 2, "structure": "One Sc lies on a 4-fold site of Ga, with 4 N at 1.96 to 2.16 Å. A 4-fold site of Ga is empty, 2.97 Å from the Sc. Its largest moments, in μB, are 0.85 on N and 0.84 on N.", "energy_eV": {"HSE06": 5438.105}, "of_which_Kumagai_Oba_correction_eV": 0.288, "nearest_atoms": ["Sc 0.76 -0.44 1.20", "N -0.91 0.52 0.83", "N 0.82 -2.46 0.71", "N 0.95 -0.55 -1.81", "N 2.54 0.52 0.72", "N 0.82 -0.48 3.35", "N -0.77 2.53 -1.91", "N -2.58 -0.60 -1.91"], "next_state_found": {"method": "HSE06", "higher_by_eV": {"HSE06": 0.09}, "net_spin_μB": 2, "structure": "One Sc lies on a 4-fold site of Ga, with 4 N at 1.97 to 2.09 Å. A 4-fold site of Ga is empty, 3.10 Å from the Sc. Its largest moments, in μB, are 0.84 on N and 0.83 on N."}}, {"method": "HSE06", "charge": -2, "stable_for_fermi_levels_eV": [1.81, 2.17], "net_spin_μB": 1, "structure": "One Sc lies on a 4-fold site of Ga, with 4 N at 1.94 to 2.16 Å. A 4-fold site of Ga is empty, 2.99 Å from the Sc. Its largest moments, in μB, are 0.85 on N.", "energy_eV": {"HSE06": 5439.917}, "of_which_Kumagai_Oba_correction_eV": 0.899, "nearest_atoms": ["Sc -0.77 0.45 1.20", "N 0.90 -0.50 0.92", "N -2.54 -0.53 0.71", "N -0.81 2.47 0.71", "N 0.79 -2.44 -1.89", "N -0.97 0.58 -1.82", "N -0.83 0.48 3.36", "N 2.59 0.60 -1.92"], "next_state_found": {"method": "HSE06", "higher_by_eV": {"HSE06": 0.07}, "net_spin_μB": 1, "structure": "One Sc lies on a 4-fold site of Ga, with 4 N at 1.94 to 2.09 Å. A 4-fold site of Ga is empty, 3.15 Å from the Sc. Its largest moments, in μB, are 0.85 on N."}}, {"method": "HSE06", "charge": -3, "stable_for_fermi_levels_eV": [2.17, 3.2], "net_spin_μB": 0, "structure": "One Sc lies on a 4-fold site of Ga, with 4 N at 1.92 to 2.17 Å. A 4-fold site of Ga is empty, 2.99 Å from the Sc.", "energy_eV": {"HSE06": 5442.086}, "of_which_Kumagai_Oba_correction_eV": 1.812, "nearest_atoms": ["Sc -0.78 0.45 1.20", "N 0.88 -0.51 0.99", "N -0.80 2.47 0.71", "N -2.55 -0.53 0.71", "N -1.00 0.58 -1.82", "N 0.78 -2.48 -1.89", "N 2.54 0.57 -1.89", "N -0.84 0.48 3.37"], "next_state_found": {"method": "HSE06", "higher_by_eV": {"HSE06": 0.1}, "net_spin_μB": 0, "structure": "One Sc lies on a 4-fold site of Ga, with 4 N at 1.94 to 2.10 Å. A 4-fold site of Ga is empty, 3.12 Å from the Sc."}}], "search": {"charges_tried": [-5, -4, -3, -2, -1, 0, 1, 2, 3], "r2SCAN_relaxations_in_the_small_cell": 443, "r2SCAN_relaxations_in_the_main_cell": 40, "HSE06_relaxations": 32}, "host_crystal": {"lattice": "relaxed in r²SCAN", "primitive_cell_Å": ["3.1830 0.0000 0.0000", "-1.5915 2.7566 0.0000", "0.0000 0.0000 5.1833"], "atoms_Å": ["Ga 0.0000 1.8377 0.0001", "Ga 1.5915 0.9189 2.5917", "N 0.0000 1.8377 1.9530", "N 1.5915 0.9189 4.5447"], "static_permittivity_in_r2SCAN_xx_yy_zz": [9.6, 9.6, 10.6], "supercells": {"small": {"atoms": 72, "nearest_image_Å": 9.9}, "main": {"atoms": 156, "nearest_image_Å": 12.6, "matrix": [[3, -1, 1], [-2, -3, 2], [1, -2, -2]], "k_point": [0.23, 0.27, 0.25]}, "large": {"atoms": 312, "nearest_image_Å": 16.4}}}, "notes_on_the_results": {"notes_with_values_in_HSE06_unless_they_name_another_method": ["Sc_Ga–v_Ga(+1) has another spin within 0.1 eV, so its spin is undecided.", "Sc_Ga–v_Ga(0) has another spin within 0.1 eV, so its spin is undecided.", "In r²SCAN, at some Fermi levels, the atoms of Sc_Ga–v_Ga are lower as another defect of charge +3, which isn't counted. There: One N lies 0.66 Å from a 4-fold site of Ga, with 2 N at 1.31 to 1.37 Å. One Sc lies on a 4-fold site of Ga, with 4 N at 2.02 to 2.28 Å. A 4-fold site of N is empty, 2.01 Å from the N and 4.29 Å from the Sc. Those two atoms are 3.15 Å apart.", "Sc_Ga–v_Ga(+2) has a state in which atoms of the host have joined or left their sites to take the further holes, which isn't counted. It would lie under the less positive charges for a Fermi level below 0.39 eV.", "v_Ga(+1) has another spin within 0.1 eV, so its spin is undecided.", "v_Ga(0) has another spin within 0.1 eV, so its spin is undecided.", "v_Ga(+2) has a state in which atoms of the host have joined or left their sites to take the further holes, which isn't counted. It would lie under the less positive charges for a Fermi level below 0.34 eV.", "v_Ga(+3) has a state in which atoms of the host have joined or left their sites to take the further holes, which isn't counted. It would lie under the less positive charges for a Fermi level below 0.28 eV."]}, "run_times": ["search of many r²SCAN relaxations, four at a time, in the small cell, 13 runs (71 to 72 atoms): 485 to 2,314 s each on 16 vCPUs (AMD EPYC, Intel Xeon).", "r²SCAN relaxation, in the main cell, 45 runs: 49 to 426 s each on 8 vCPUs (AMD EPYC, Intel Xeon).", "HSE06 band edges, in the primitive cell (4 atoms): 11 s on 32 vCPUs (AMD EPYC).", "r²SCAN band edges, in the primitive cell, 2 runs (4 atoms): 6 to 9 s each on 32 vCPUs (AMD EPYC).", "HSE06 relaxation, in the main cell, 33 runs: 6 to 24 s each on one H100.", "r²SCAN relaxation, in the large cell: 58 s on 32 vCPUs (AMD EPYC).", "r²SCAN relaxation, in the large cell, 5 runs: 6 to 11 s each on one H100."]}